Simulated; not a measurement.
{"formula": "FeOCl", "space_group": "Pmmn", "property": "relaxed structure and ground state", "method": {"name": "vdW-DF-cx", "program": "VASP 6.6.1", "in_general": "The crystal is relaxed with density functional theory in VASP, a plane-wave PAW code, using vdW-DF-cx, a nonlocal van der Waals functional, with spin. DFT starts from a learned potential's guess (PET-MAD or PET-OMat) where that lies near the starting structure, and from the starting structure too where the guess goes far. A few collinear magnetic orders are tried wherever a moment survives, and the relaxation keeps the starting symmetry unless such an order lowers it. All this is at 0 K, for perfectly ordered crystals, without zero-point energy, spin–orbit coupling or a Hubbard U. VASP gives the energies, forces and stresses, and our own optimiser moves the atoms and the cell, with the stress corrected for the finite cutoff.", "caveats": ["This functional's exchange is a GGA's, which makes a magnetic insulator's gap far too narrow, or closes it. In our test rev-vdW-DF2 gave NiCl₂ 1.0 eV, where HSE06 gave 4.2."]}, "notes": ["This functional's exchange is a GGA's, which makes a magnetic insulator's gap far too narrow, or closes it. In our test rev-vdW-DF2 gave NiCl₂ 1.0 eV, where HSE06 gave 4.2."], "values": {"volume_Å3_per_atom": 16.14, "density_g_per_cm3": 3.68, "formation_energy_eV_per_atom": -1.141, "band_gap_eV": 0.23, "least_direct_gap_eV": 0.4, "magnetic_order": "antiferromagnetic", "net_spin_moment_μB_per_formula_unit": 0.0, "largest_atomic_spin_moment_μB": 3.36}, "structure": {"origin_choice": 2, "cell": {"a": 3.334, "b": 3.659, "c": 7.94}, "sites": [["Fe", "2a", 0.25, 0.25, 0.1183], ["O", "2b", 0.25, 0.75, 0.0511], ["Cl", "2b", 0.25, 0.75, 0.674]], "relaxed_in": "vdW-DF-cx", "starting_structure": "a measured one from the Crystallography Open Database", "before_relaxation": {"space_group": "Pmmn", "origin_choice": 2, "cell": {"a": 3.302, "b": 3.78, "c": 7.917}, "sites": [["Fe", "2a", 0.25, 0.25, 0.1157], ["O", "2b", 0.25, 0.75, 0.0483], ["Cl", "2b", 0.25, 0.75, 0.67]]}}, "measured": ["Measured at an unlisted temperature: a = 3.302 Å, b = 3.780 Å and c = 7.917 Å (Lind, Acta Crystallographica B 26, 1058, 1970; COD 2106381). The relaxed volume is 2.0% smaller. In the measured cell, the relaxed fractional coordinates put every atom within 0.04 Å of its measured place."], "notes_on_the_results": {"notes": ["Relaxed FeOCl: space group Pmmn, 6 atoms in the primitive cell, 16.14 Å³ per atom, 3.68 g/cm³", "Neighbours: Fe has 4 O (2 at 1.91 and 2 at 2.14 Å, the nearest two 147° apart) and 2 Cl at 2.34 Å [FeO₄Cl₂ octahedron, uneven bonds, angles 80 to 102°]. O has 4 Fe (2 at 1.91 and 2 at 2.14 Å, the nearest two 147° apart). Cl has 2 Fe at 2.34 Å (91° apart). The shortest Fe–Fe distance is 3.11 Å.", "The strongest bonds, judged by their lengths, form layers, and the shortest contact between those is Cl–Cl at 3.71 Å.", "Formation energy: −1.141 eV per atom, from ferromagnetic bcc Fe (space group Im-3m), O₂ molecules and Cl₂ molecules.", "Magnetism: antiferromagnetic, with no net moment. Spins are opposed in half of the Fe–Fe pairs at 3.11 Å and in all at 3.33 Å. The spins form alternating (110) layers, 2.5 Å apart. The pairs that O bridges at over 140° are Fe–O–Fe at 3.66 Å (147°), all opposed. The moments within atomic spheres, whose radii are about 0.4 of each atom's shortest bond and so grow with it, are Fe ±3.36 μB.", "This is the lowest state found from ten collinear starts. On the structure relaxed from parallel spins, rougher runs with fewer k-points give the states these energies in meV per Fe, by the share of Fe–Fe pairs that are opposed: this order (half at 3.05 Å, all at 3.25 Å, all at 3.75 Å and half at 6.68 Å), −256; half at 3.05 Å, half at 3.25 Å, all at 3.75 Å and half at 6.68 Å, −249; half at 3.05 Å, none at 3.25 Å, all at 3.75 Å and half at 6.68 Å, −229; half at 3.05 Å, all at 3.25 Å, none at 3.75 Å and half at 6.68 Å, −95; parallel, 0. With each relaxed and with the full k-points, this state lies 311 meV per Fe below parallel spins. The list leaves out further states, from −69 up.", "This order strains the crystal by up to 0.9%, which is averaged out in the structure above.", "Band gap (vdW-DF-cx): 0.23 eV, indirect. The least direct gap is 0.40 eV. That is in the zone of the magnetic cell, which is twice as large as the crystal's primitive cell and folds its bands."]}, "run_times": {"this_calculation": ["VASP, vdW-DF-cx single point, 11 runs (light settings): from 31 s (6 atoms, 48 k-points, spin-polarised) to 3.4 min (12 atoms, 72 k-points, spin-polarised) on 16 vCPUs, summing to 17 min.", "VASP, vdW-DF-cx single point, 2 runs (24 atoms, spin-polarised, light settings): 4.6 min (36 k-points) and 14 min (32 k-points) on 32 vCPUs.", "The learned potential PET-OMat, finite-difference Hessian to precondition DFT's relaxation, 8 runs: from 6 s (6 atoms) to 11 s (24 atoms) on 4 vCPUs (AMD EPYC), summing to 70 s.", "VASP, vdW-DF-cx relaxation, 6 runs: from 4.0 min (6 atoms, 216 k-points, 5 steps) to 20 min (12 atoms, 63 k-points, spin-polarised, 7 steps) on 16 vCPUs, summing to 56 min.", "VASP, vdW-DF-cx relaxation, 2 runs (24 atoms, spin-polarised): 23 min (3×3×3 k-mesh, 6 steps) and 29 min (64 k-points, 3 steps) on 32 vCPUs (AMD EPYC).", "VASP, vdW-DF-cx single point with band energies (12 atoms, 128 k-points, bands at 254 k-points, spin-polarised): 20 min on 16 vCPUs (AMD EPYC).", "Together these used 63 vCPU-hours."]}}